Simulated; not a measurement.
{"formula": "Ru2HfAl", "space_group": "P4/mmm", "property": "electric field gradients and quadrupole couplings", "method": {"name": "r²SCAN", "program": "dft", "known_error": "In our tests on 74 crystals, 83 quadrupole couplings of various elements lay typically 10% from the measured ones, and within 25% four times in five, though small ones can be far off."}, "notes": ["The gradients are for atoms at rest. Vzz is the tensor's principal value of largest size. A coupling is the size of eQVzz/h, for the isotope's tabulated quadrupole moment Q (Stone, IAEA, INDC(NDS)-0833, 2021).", "Spin–orbit coupling is left out, which can move the gradients at and beside Hf. In our tests it moved some heavy elements' by next to nothing, and Bi's in Bi₂Se₃ by over half."], "caution": "Some of these results are doubtful; see the notes after them.", "structure": {"cell": {"a": 3.14, "c": 6.133}, "sites": [["Ru", "2g", 0, 0, 0.2648], ["Hf", "1c", 0.5, 0.5, 0], ["Al", "1d", 0.5, 0.5, 0.5]], "relaxed_in": "r²SCAN", "starting_structure": "a calculated one from the Open Quantum Materials Database"}, "values": {"sites": {"Ru": {"Vzz_1e21_V_per_m2": -2.14, "asymmetry": 0.0, "isotope": "101Ru", "quadrupole_coupling_size_MHz": 23.8, "highest_NQR_line_MHz": 7.15}, "Hf": {"Vzz_1e21_V_per_m2": -0.82, "asymmetry": 0.0, "isotope": "177Hf", "quadrupole_coupling_size_MHz": 66.8, "highest_NQR_line_MHz": 14.3}, "Al": {"Vzz_1e21_V_per_m2": -0.85, "asymmetry": 0.0, "Vzz_axis": "along c", "isotope": "27Al", "quadrupole_coupling_size_MHz": 3.0, "highest_NQR_line_MHz": 0.901}}}, "ground_state": {"method": "r²SCAN", "program": "dft", "energy_above_hull_meV_per_atom": 13, "magnetic_order": "none"}, "notes_on_the_results": {"notes": ["By Löwdin's projections, Al's p orbital along the axis of Vzz holds 0.80 electrons, and the two across it 0.71 each on average. These counts move charge from anions to cations, so they compare only between sites with like neighbours, and to about 0.03 electron. In our tests an imbalance of under 0.2 electron followed the gradient poorly.", "At Ru and Hf, a coarser mesh of k-points may change the gradient by up to a quarter, or by 0.04 × 10²¹ V/m² where it is small."]}, "run_times": {"this_property": ["r²SCAN single point with electric field gradients (4 atoms, 16,250 k-points): 11 s on 16 vCPUs (AMD EPYC).", "r²SCAN single point with electric field gradients (4 atoms, 6,498 k-points): 35 s on 4 vCPUs (Intel Xeon).", "r²SCAN single point (4 atoms, 3,388 k-points): 41 s on 4 vCPUs (Intel Xeon).", "Together these used 8.0 vCPU-minutes."]}}